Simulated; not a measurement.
{"formula": "SrBi2PtO6", "space_group": "R3", "property": "band gap", "method": {"name": "HSE06, without phonons or spin–orbit coupling, but for the values that name the coupling", "program": "dft", "known_error": "We have no test on such crystals, and in our tests on nine compounds of Pd, Pt or Ir without moments, none an oxide, fluoride or chloride, HSE06 missed the measured gap by 0.3 eV on average, either way."}, "notes": ["If this gap lies between the filled and the empty d levels of Pt, excitations within that shell can absorb light far below it.", "The change that spin–orbit coupling makes to the gap is from HSE06 made self-consistent with it.", "Coordinates of k are in the reciprocal axes of the conventional cell."], "values": {"band_gap_eV": 2.6, "gap_type": "indirect, but nearly direct", "valence_top_at": "zone-boundary point k = (0, 0, 1.5)", "conduction_bottom_at": "zone-boundary point k = (0, 0.5, 1)", "least_direct_gap_eV": 2.62, "least_direct_gap_at": "zone-boundary point k = (0, 0.5, 1)", "band_gap_with_spin_orbit_eV": 2.31, "gap_type_with_spin_orbit": "indirect", "least_direct_gap_with_spin_orbit_eV": 2.38}, "structure": {"cell": {"a": 5.921, "c": 14.922}, "sites": [["Sr", "3a", 0, 0, 0], ["Bi", "3a", 0, 0, 0.2189], ["Bi", "3a", 0, 0, 0.7287], ["Pt", "3a", 0, 0, 0.5209], ["O", "9b", 0.0181, 0.7531, 0.6064], ["O", "9b", 0.0601, 0.3332, 0.1185]], "relaxed_in": "r²SCAN", "starting_structure": "a calculated one from the Alexandria database"}, "ground_state": {"method": "r²SCAN", "program": "dft", "energy_above_hull_meV_per_atom": 116, "band_gap_eV": 1.67, "band_gap_with_spin_orbit_eV": 1.44, "magnetic_order": "none"}, "run_times": {"this_property": ["HSE06 single point with band energies, 2 runs (10 atoms): 14 s (3×3×3 k-mesh, bands at 4 k-points) and 17 s (4×4×4 k-mesh, bands at 1 k-point) on 16 vCPUs (AMD EPYC).", "HSE06+SOC single point with band energies (10 atoms, 3×3×3 k-mesh, bands at 4 k-points): 1.8 min on 16 vCPUs (AMD EPYC).", "Together these used 37 vCPU-minutes."]}}